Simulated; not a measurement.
{"formula": "TaW", "space_group": "C2/m", "property": "optical response and colour of a metal", "method": {"name": "r²SCAN", "program": "dft", "known_error": "In our tests on 21 metals, its reflectance near 633 nm missed the measured one by 4 percentage points in the median, but by 19 to 28 in copper, TiN and AuAl₂, and in an earlier test by 38 in VN."}, "notes": ["The spectrum is that of independent particles, without local fields or spin–orbit coupling. The free electrons' damping isn't calculated, but taken as 0.1 eV. The transitions between bands are smeared by 0.1 eV, and their lifetimes, which would smooth peaks and dips, are left out.", "A reflectance is a flat surface's at normal incidence, and the colour is that of its mirror reflection in daylight. They and ε are means over polarisations. The film is free-standing and has that mean ε, and the sunlight is AM1.5G. The sphere is far smaller than the wavelength, and a value for a range is a mean over photon energy.", "The lowest plasmon is taken as the first energy at which ε₁ rises through zero with an ε₂ under 2, or under 5 if that zero is sharp. The strongest peak of energy loss can lie far higher. Over 8 eV ε₁ often grazes zero, so the plasmon can be many eV wide, and another zero could have counted. Its energy hasn't been tested against measurement."], "values": {"unscreened_plasma_energy_of_free_electrons_eV": 7.01, "least_unscreened_plasma_energy_over_polarisations_eV": 6.46, "polarisation_of_plasmon_and_onset": "in the direction in which the crystal conducts best", "lowest_plasmon_eV": 22.76, "interband_onset_eV": null, "reflectance_percent": {"450 nm": 51, "550 nm": 53, "633 nm": 56, "650 nm": 56}, "permittivity_at_633_nm": {"ε1": -0.88, "ε2": 22}, "interband_ε2": {"0.5 eV": 44, "0.75 eV": 25, "1 eV": 25, "1.25 eV": 21, "1.5 eV": 21, "2 eV": 21, "3 eV": 18, "5 eV": 17}, "plasmonic_quality_−ε1/ε2_at_633_nm": 0.04, "colour_CIELAB": {"L*": 78, "a*": 1, "b*": 2, "C*": 3}, "sunlight_absorbed_by_an_opaque_piece_percent": 37, "daylight_through_a_10_nm_film_percent": 22, "width_of_hyperbolic_range_eV": 0.0, "absorption_of_a_small_sphere_in_water_um2_per_um3": {"400 to 700 nm": 12, "700 to 1350 nm": 5.2}, "mean_interband_ε2_from_800_to_2500_nm": 25}, "structure": {"cell": {"a": 10.225, "b": 3.216, "c": 6.505, "beta": 109.19}, "sites": [["Ta", "2a", 0, 0, 0], ["Ta", "4i", 0.3321, 0, 0.1743], ["W", "2c", 0, 0, 0.5], ["W", "4i", 0.3345, 0, 0.6604]], "relaxed_in": "r²SCAN", "starting_structure": "a calculated one from the Alexandria database"}, "ground_state": {"method": "r²SCAN", "program": "dft", "energy_above_hull_meV_per_atom": 32, "magnetic_order": "none"}, "notes_on_the_results": {"notes": ["The DFT code found the electrons' ground state again for the spectrum, with its own PAW datasets, at the structure that an earlier build had relaxed. Since the spectrum nears the absorption edge of a shell in those datasets' cores, the DFT code then generated new datasets on the fly, with more valence electrons, and repeated the SCF. The spectrum is from those. The spectrum's ε₁ includes, at each photon energy, the part from the empty bands above those that are summed, and from the atoms' cores where their datasets allow that.", "The free electrons' plasma energy is 7.01 eV (7.4 along b, 7.2 perpendicular to the ab plane and 6.5 along a). The plasmon is given for light polarised in the direction in which the crystal conducts best. That polarisation's ε₁ first rises through zero at 2.11 eV, but with an ε₂ of 19 that is too damped to count as a plasmon. The lowest zero that is sharp, or has little loss, is the plasmon at 22.76 eV.", "Up to 8 eV, the mean ε₂ of the transitions between bands has a local peak of 20 at 5.3 eV. For light polarised in the direction in which the crystal conducts best, the ε₂ of the transitions between bands is already over 1 at 0.3 eV, the lowest energy that is looked at, so no onset is given. A clear window, in which it stays under 1 just above the plasmon, is looked for only where the plasmon lies under 5 eV.", "At 633 nm, by axis, ε is −1.6 + 20i along b, −1.5 + 21i perpendicular to the bc plane and 0.50 + 23i along c.", "The absorption of a small sphere of it in water has no strong, clear peak between 0.5 and 5 eV, but rises to 26 μm² per μm³ by 5 eV. The sphere's plasmon needs ε₁ near −3.5 and a small ε₂.", "From 1.75 eV to 2.17 eV, ε₁ is negative for one polarisation and positive for another, and that is the widest of several such stretches. But to count as hyperbolic it has to be larger in size than ε₂ in both, and no such range is 0.05 eV wide. Within that stretch it comes nearest at 2.08 eV, where ε is −0.56 + 21i nearly perpendicular to the bc plane and 0.60 + 22i at 5° from c.", "The remaining notes are on the crystal's structure and ground state.", "The crystal lies 32 meV per atom above another structure of this formula, one from OQMD in space group Imma."]}, "run_times": {"this_property": ["r²SCAN single point with independent-particle optics (6 atoms, 720 k-points, 62 empty bands, k·p interpolation between the k-points): 4.2 min on 16 vCPUs (Intel Xeon)."]}}